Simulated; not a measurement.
{"formula": "Ba2MgAu4Si3", "space_group": "P-4m2", "property": "Mössbauer parameters", "of": {"nucleus": "197Au"}, "method": {"name": "r²SCAN", "program": "dft", "known_error": "Those of linear gold(I) were 11 to 38% too small, and those of square-planar gold(III) up to 1.9 mm/s off, most of all where the measured one is near zero."}, "notes": ["Spin–orbit coupling is left out, which can move the gradients at and beside Au. In our tests it moved some heavy elements' by next to nothing, and Bi's in Bi₂Se₃ by over half.", "The line was fitted to shifts from −1.47 to +2.45 mm/s, so one outside that range may be further off."], "caution": "Some of these results are doubtful; see the notes after them.", "values": {"sites": {"Au1": {"isomer_shift_mm_per_s": null, "quadrupole_splitting_mm_per_s": -0.09, "Vzz_1e21_V_per_m2": -0.87, "asymmetry": 0, "Vzz_axis": "along c"}, "Au2": {"isomer_shift_mm_per_s": null, "quadrupole_splitting_mm_per_s": -0.11, "Vzz_1e21_V_per_m2": -1.0, "asymmetry": 0, "Vzz_axis": "along c"}, "Au3": {"isomer_shift_mm_per_s": null, "quadrupole_splitting_mm_per_s": 3.29, "Vzz_1e21_V_per_m2": 31.0, "asymmetry": 0.11, "Vzz_axis": "at right angles to c"}}}, "structure": {"cell": {"a": 4.555, "c": 10.559}, "sites": [["Ba", "2g", 0, 0.5, 0.2561], ["Mg", "1a", 0, 0, 0], ["Au", "1c", 0.5, 0.5, 0.5], ["Au", "1d", 0, 0, 0.5], ["Au", "2g", 0, 0.5, 0.8681], ["Si", "1b", 0.5, 0.5, 0], ["Si", "2g", 0, 0.5, 0.6232]], "relaxed_in": "r²SCAN", "starting_structure": "a calculated one from the Alexandria database"}, "ground_state": {"method": "r²SCAN", "program": "dft", "energy_above_hull_meV_per_atom": 67, "magnetic_order": "none"}, "notes_on_the_results": {"notes": ["The parameters are for atoms at rest. Velocities are for the γ ray of 77.3 keV. The splitting has the sign of eQVzz, for the ground level's tabulated quadrupole moment Q of +547 mb (Stone, IAEA, INDC(NDS)-0833, 2021). A site's number counts its element's sites in the structure's order.", "At Au1 the isomer shift comes out as +3.08 mm/s.", "At Au2 the isomer shift comes out as +2.95 mm/s.", "At Au2, a coarser mesh of k-points changes the quadrupole splitting by 0.02 mm/s.", "At Au3 the isomer shift comes out as +4.88 mm/s.", "By Löwdin's projections in the DFT code, Au1's d orbitals hold 9.58 electrons, and dxy + dx²−y² − (dxz + dyz)/2 − dz² is +0.01, with z along the axis of Vzz; Au2's d orbitals hold 9.58 electrons, and dxy + dx²−y² − (dxz + dyz)/2 − dz² is 0.00, with z along the axis of Vzz; Au3's d orbitals hold 9.63 electrons, and dxy + dx²−y² − (dxz + dyz)/2 − dz² is −0.04, with z along the axis of Vzz. These counts move charge from anions to cations, so they compare only between sites with like neighbours, and to about 0.03 electron. A positive imbalance makes Vzz more positive, but uneven p orbitals, which aren't counted, often outweigh it.", "The isomer shift is against a source in Pt, from the density at the nucleus by a straight line that is fitted to the measured shifts of 12 sites. It misses those by nearly a fifth of their range, so the shift isn't given as a value."]}, "run_times": {"this_property": ["r²SCAN single point with electric field gradients (10 atoms, 1,800 k-points): 2.3 min on 4 vCPUs (Intel Xeon).", "r²SCAN single point with electric field gradients on a coarser k-mesh as a check (10 atoms, 800 k-points): 76 s on 4 vCPUs (Intel Xeon).", "r²SCAN single point (10 atoms, 384 k-points): 33 s on 4 vCPUs (AMD EPYC).", "Together these used 16 vCPU-minutes."]}}